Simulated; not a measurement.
{"formula": "Mn6Ge2CN", "space_group": "P-4m2", "property": "magnetic moments under pressure", "method": {"name": "r²SCAN, from cells of slightly less and more volume with the shape and atoms relaxed, at 0 K", "program": "dft", "known_error": "In our tests of r²SCAN on three strongly magnetic metals, the net moment's fall with pressure was within 12% of the measured one in two of them, but three times too small in YFe₂, and in 29 crystals whose d ln m/d ln V was 1 or more, another meta-GGA found no magnetic order in half, and typically differed by a factor of two in the rest."}, "notes": ["r²SCAN can give V, Cr or Mn moments that are too large, or that the real metal lacks, and may then make it far too soft. In one test, on ten metals in which a third or more of the atoms were of those elements and had at least 1 μB, three bulk moduli were 24 to 43% below the measured ones, and the rest within 18%.", "The remaining notes are on the crystal's structure and ground state.", "A non-collinear magnetic order, of which none was calculated, may be lower.", "r²SCAN can give a metal moments that are too large, or that the real one lacks, and can choose the wrong order.", "r²SCAN's large moments on Mn made several metals' volumes over 5% too large in our tests."], "caution": "The crystal's structure or ground state is in some doubt; see the notes after the results.", "values": {"log_moment_slope_with_log_volume": 0.8, "hydrostatic_bulk_modulus_GPa": 104}, "structure": {"cell": {"a": 4.042, "c": 7.865}, "sites": [["Mn", "2e", 0, 0, 0.2497], ["Mn", "2g", 0, 0.5, 0.0179], ["Mn", "2g", 0, 0.5, 0.4826], ["Ge", "2f", 0.5, 0.5, 0.2468], ["C", "1a", 0, 0, 0], ["N", "1d", 0, 0, 0.5]], "relaxed_in": "r²SCAN", "starting_structure": "a calculated one from the Alexandria database"}, "ground_state": {"method": "r²SCAN", "program": "dft", "energy_above_hull_meV_per_atom": 11, "magnetic_order": "antiferromagnetic"}, "notes_on_the_results": {"notes": ["With 2% less and more volume (steps of 0.02 in ln V), and the shape and atoms relaxed, in the same magnetic order, the pressure changes by +2.17 and −2.01 GPa, which is a bulk modulus of 104 GPa. Each 1% of volume changes a by 0.34% and c by 0.31%.", "The integral of the spin density's size, which is 2.29 μB per atom, changes by −1.64% when squeezed and by +1.57% when stretched, so d ln m/d ln V is 0.80.", "The remaining notes are on the crystal's structure and ground state.", "The crystal's relaxation began in space group P4/mmm with 10 atoms in the primitive cell, and didn't keep that symmetry.", "Against the structure on which the magnetic orders were first compared, the lowest one's relaxation strains the crystal by up to 2.8% and shifts atoms by up to 0.14 Å."]}, "run_times": {"this_property": ["r²SCAN relaxation in a fixed cell, 5 runs (10 atoms, 648 k-points, spin-polarised): from 15 s (1 step) to 53 s (2 steps) on 16 vCPUs, summing to 2.9 min."]}}